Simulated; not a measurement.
{"formula": "Ba2Cu6P5", "space_group": "I4/mmm", "property": "orbital make-up of the electronic states", "method": {"name": "r²SCAN, with Löwdin's projections of the states", "program": "our DFT code", "known_error": "In our tests on 61 crystals, our DFT code and VASP agreed within 0.05 eV on a centre and 1 point on a share nine times in ten, but another choice of orbitals often changes a share by 10 to 60% of itself, and typically moves a centre by 0.1 eV, or by 0.3 for an early metal's d and 0.7 for a metal's p."}, "notes": ["Our DFT code projects the states on free atoms' orbitals, made orthogonal by Löwdin's method, and our own script averages over energy, so counts and shares are approximate.", "A shell's centre is the mean energy of the middle 80% of its filled states, over all its element's atoms, and its marks are the means around their 10% and 90% points. Its count includes its share of the bonds, so a formally empty shell has one too.", "Energies are from the Fermi level, and states are counted down to −12 eV, or −17 for Ba 5p and P 3p. A shell may have gaps between its marks, so its centre is a mean and needn't be a level. Weight in a distant band can pull a mark far out, and the centre too.", "Densities of states are of both spins, and are converged to about 5%, except beside narrow peaks and in dips. Those at the Fermi level are averaged over about 0.1 eV, so beside a steep edge they take in its tail.", "The rest of the states lies in shells that aren't named, such as most elements' outer s, or in no orbital, as between the atoms. Most metals' empty p shells aren't projected on, so their neighbours' counts and shares take in part of that weight.", "The empty d shell of Ba is projected on for the shares, and not for the counts.", "The d shell of Ba is wide enough to take in part of the neighbours' states, so its weight at the Fermi level can be too high.", "These states are calculated without spin–orbit coupling, which would split Ba 5p."], "values": {"filled_shells": {"Ba 5p": {"electrons_per_atom": 6.0, "centre_eV": -13.47, "lower_mark_eV": -13.9, "upper_mark_eV": -12.3}, "Cu 3d": {"electrons_per_atom": 9.7, "centre_eV": -3.38, "lower_mark_eV": -4.7, "upper_mark_eV": -1.9}, "P 3p": {"electrons_per_atom": 4.3, "centre_eV": -3.32, "lower_mark_eV": -5.9, "upper_mark_eV": -0.5}}, "states_at_the_fermi_level_per_eV_per_atom": 0.45, "mean_states_per_eV_per_atom_in_ranges_from_the_fermi_level": {"−1.5 to 0 eV": 0.55, "−0.3 to 0 eV": 0.49, "0 to 0.3 eV": 0.44, "0 to 1.5 eV": 0.26}, "shares_at_the_fermi_level_percent": {"P 3p": 58, "Cu 3d": 26, "Ba 5d": 9, "the rest": 8}, "states_at_the_fermi_level_per_eV_per_atom_of_its_element": {"Ba 5d": 0.25, "Cu 3d": 0.25, "P 3p": 0.67}}, "structure": {"cell": {"a": 3.96, "c": 29.803}, "sites": [["Ba", "4e", 0, 0, 0.1475], ["Cu", "4d", 0, 0.5, 0.25], ["Cu", "8g", 0, 0.5, 0.0453], ["P", "2a", 0, 0, 0], ["P", "4e", 0, 0, 0.2913], ["P", "4e", 0, 0, 0.4148]], "relaxed_in": "r²SCAN", "starting_structure": "a calculated one, made by putting other elements into a structure from the Materials Project or the Crystallography Open Database and relaxing it with the learned potential PET-OMat"}, "ground_state": {"method": "r²SCAN", "program": "our DFT code", "energy_above_hull_meV_per_atom": 30, "magnetic_order": "none"}, "notes_on_the_results": {"notes": ["Within 1.5 eV of the Fermi level the density of states, per eV and atom and averaged over about 0.1 eV, is highest (0.73) at the lower end of that range. Within 1.5 eV of the Fermi level it is lowest (0.057) at +1.45 eV."]}, "run_times": {"this_property": ["Our DFT code, r²SCAN single point with density of states, 2 runs (13 atoms, 9×9×9 k-mesh, 17×17×17 k-mesh for the density of states): 53 to 56 s each on 16 vCPUs (AMD EPYC).", "Of these, the runs added for the analysis of the shells (methods run: r²SCAN) used 15 vCPU-minutes.", "Of these, the runs added for the analysis of the Fermi level (methods run: r²SCAN) used 14 vCPU-minutes.", "A calculation may also rest on runs that weren't added for it."]}}